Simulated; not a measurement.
{"formula": "CdBr2", "space_group": "P6_3mc", "property": "dielectric response", "method": {"name": "r²SCAN perturbation theory for the field, and r²SCAN+rVV10 finite displacements for the vibrations, at 0 K", "program": "dft", "known_error": "In our tests against measurements, in r²SCAN, electronic permittivities of main-group and closed-shell compounds were typically 4% too high (65 crystals), and static ones under 20 were 4% off (85, mostly measured at room temperature)."}, "notes": ["The indices and the reflectance, at normal incidence, hold well below the gap and above the vibrations, and the polarisability is by Clausius and Mossotti's relation. A single permittivity is a mean over directions, and the single index and the reflectance follow from the mean electronic permittivity. The principal indices are listed lowest first, and the birefringence is their spread.", "Tensors have x along a and y in the plane of a and b, and a Born tensor is that of the atom at its site's listed position, with a row for each direction of the field. An element's sites are numbered in the structure's order.", "The listed frequencies are harmonic, at Γ and transverse, with each degenerate set given once. Stability away from Γ wasn't calculated.", "The static permittivity is for a cell that keeps its shape, so it leaves out any part from a piezoelectric strain.", "The remaining notes are on the crystal's structure and ground state.", "The gap of a halide in r²SCAN+rVV10 is typically 25 to 35% too narrow, by our tests."], "caution": "Some of these results are doubtful; see the notes after them.", "values": {"static_permittivity": 7.46, "electronic_permittivity": 3.85, "ionic_permittivity": 3.61, "refractive_index": 1.96, "principal_refractive_indices": [1.858, 2.013, 2.013], "birefringence": 0.156, "reflectance_below_the_gap": 0.106, "electronic_polarisability_Å3_per_formula_unit": 10.0, "static_permittivity_tensor": [[9.04, 0, 0], [0, 9.04, 0], [0, 0, 4.31]], "electronic_permittivity_tensor": [[4.05, 0, 0], [0, 4.05, 0], [0, 0, 3.45]], "born_charges_e": [{"site": "Cd", "mean": 2.36, "tensor": [[2.72, 0, 0], [0, 2.72, 0], [0, 0, 1.63]]}, {"site": "Br1", "mean": -1.18, "tensor": [[-1.36, 0, 0], [0, -1.36, 0], [0, 0, -0.82]]}, {"site": "Br2", "mean": -1.18, "tensor": [[-1.36, 0, 0], [0, -1.36, 0], [0, 0, -0.81]]}], "infrared_active_frequencies_cm-1": [82, 113, 149, 164], "permittivity_that_each_adds": [0.0, 3.32, 0.0, 0.29], "other_optical_frequencies_cm-1": [19, 38, 78, 115, 142, 185], "highest_polar_longitudinal_frequency_cm-1": 183}, "measured": ["Measured on CdBr2 (R-3m): refractive index 1.866 (at 589 nm, least principal value).", "Measured on CdBr2 (R-3m): refractive index 2.027 (at 589 nm, middle principal value).", "Measured on CdBr2 (C19, R-3m): static permittivity 8.6 (low frequency).", "Measured on CdBr2 (C19, R-3m): static permittivity 8.6.", "Measured on CdBr2 (R-3m): static permittivity 8.6 (293 K, at 500 kHz)."], "structure": {"cell": {"a": 3.98, "c": 12.567}, "sites": [["Cd", "2b", "1/3", "2/3", 0], ["Br", "2a", 0, 0, 0.1246], ["Br", "2b", "1/3", "2/3", 0.3753]], "relaxed_in": "r²SCAN+rVV10", "starting_structure": "a calculated one from the Materials Project"}, "ground_state": {"method": "r²SCAN+rVV10", "program": "dft", "energy_above_hull_meV_per_atom": 0, "magnetic_order": "none"}, "notes_on_the_results": {"notes": ["Of the 3.61 that the ions add to the mean permittivity, 3.32 comes from the vibration at 113 cm⁻¹ (kinetic energy 59% Cd and 41% Br). The polar vibrations' mean frequency, weighted by what each adds and taken over inverse squares, is 116 cm⁻¹.", "The lowest optical vibration's kinetic energy is 56% Br and 44% Cd, and the highest one's 56% Cd and 44% Br.", "The lowest frequency is too near zero to tell whether the crystal would distort, since for such a vibration a real one under 20 cm⁻¹ can't be told from an imaginary one."]}, "run_times": {"this_property": ["r²SCAN+rVV10 finite-difference Γ-point phonons with their ground state (6 atoms, 72 k-points): 12 s on 16 vCPUs (Intel Xeon).", "r²SCAN DFPT permittivity and Born charges with their ground state (6 atoms, 72 k-points, further k-points of its own for the field's response): 31 s on 4 vCPUs (Intel Xeon).", "Together these used 5.3 vCPU-minutes."]}}